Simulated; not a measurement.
{"formula": "BaCu2P2S6", "space_group": "P-1", "property": "electronic permittivity and Born charges", "method": {"name": "HSE06 perturbation theory, with the ions held, on the structure from r²SCAN", "program": "dft", "known_error": "In our tests of HSE06 on 19 crystals without moments, the electronic permittivity was typically 2% from the measured one, and at worst 35% too low."}, "notes": ["The indices and the reflectance, at normal incidence, hold well below the gap and above the vibrations, and the polarisability is by Clausius and Mossotti's relation. A single permittivity is a mean over directions, and the single index and the reflectance follow from the mean electronic permittivity. The principal indices are listed lowest first, and the birefringence is their spread.", "Tensors have x along a and y in the plane of a and b, and a Born tensor is that of the atom at its site's listed position, with a row for each direction of the field. An element's sites are numbered in the structure's order.", "The structure's stability wasn't tested in HSE06.", "The remaining notes are on the crystal's structure and ground state.", "r²SCAN puts Cu's and Ag's filled d levels too high, so such a compound's gap is typically 0.6 to 1.1 eV too narrow, and can close."], "structure": {"cell": {"a": 6.139, "b": 6.161, "c": 8.112, "alpha": 70.87, "beta": 80.43, "gamma": 62.43}, "sites": [["Ba", "1a", 0, 0, 0], ["Cu", "2i", 0.2182, 0.0914, 0.3797], ["P", "2i", 0.4997, 0.5032, 0.3581], ["S", "2i", 0.195, 0.8228, 0.6596], ["S", "2i", 0.1921, 0.4873, 0.3172], ["S", "2i", 0.4969, 0.8434, 0.2115]], "relaxed_in": "r²SCAN", "starting_structure": "a calculated one from the Alexandria database"}, "values": {"electronic_permittivity": 5.08, "refractive_index": 2.25, "principal_refractive_indices": [2.079, 2.299, 2.375], "birefringence": 0.296, "reflectance_below_the_gap": 0.149, "electronic_polarisability_Å3_per_formula_unit": 35.4, "electronic_permittivity_tensor": [[5.31, -0.1, 0], [-0.1, 5.54, -0.3], [0, -0.3, 4.4]], "born_charges_e": [{"site": "Ba", "mean": 3.04, "tensor": [[2.61, -0.41, 0.26], [-0.19, 2.38, -0.04], [0.29, -0.13, 4.12]]}, {"site": "Cu", "mean": 0.67, "tensor": [[0.9, -0.13, -0.07], [-0.07, 0.74, -0.08], [-0.13, -0.05, 0.38]]}, {"site": "P", "mean": 2.27, "tensor": [[2.55, -0.69, 0.15], [0.19, 3.18, -0.4], [0.17, -0.52, 1.07]]}, {"site": "S1", "mean": -1.52, "tensor": [[-1.19, 0.94, 0.17], [0.5, -2.27, -0.4], [0.12, -0.33, -1.1]]}, {"site": "S2", "mean": -1.44, "tensor": [[-2.1, 0.26, -0.62], [-0.21, -1.13, 0.16], [-0.46, 0.32, -1.09]]}, {"site": "S3", "mean": -1.5, "tensor": [[-1.46, -0.18, 0.25], [-0.32, -1.71, 0.74], [0.15, 0.65, -1.33]]}]}, "ground_state": {"method": "r²SCAN", "program": "dft", "energy_above_hull_meV_per_atom": 77, "magnetic_order": "none"}, "run_times": {"this_property": ["HSE06 single point (11 atoms, 18 k-points): 11 s on 16 vCPUs (Intel Xeon).", "HSE06 DFPT permittivity and Born charges with their ground state (11 atoms, 18 k-points, further k-points of its own for the field's response): 2.2 min on 16 vCPUs (Intel Xeon).", "Together these used 38 vCPU-minutes."]}}